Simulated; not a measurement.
{"series": "ZrO2 with n Y on cation sites, n Gd on cation sites and n anion vacancies, in a cell of 32 formula units, stress-free", "what_changes": "the number n", "about": "These values are gathered from the members' own records, and the series may have further members that aren't given here. A pair of members is compared in the methods that have both. The methods disagree on it if two put it in opposite orders, each by more than any stated margin, and it's otherwise too close to tell if one is within that margin. Signs are counted likewise. A percentage is null where the mean size is within the margin. Agreement between methods doesn't show that they're right.", "quantities": [{"quantity": "the monoclinic (P2₁/c) phase's energy over the polar phase's, in meV per formula unit", "methods_and_checks": ["DFT, from structures that the learned potential PET-MAD proposed. Each semilocal functional has its own relaxations, and any other method is a single point on those of r²SCAN+rVV10. The nearest checks against measurements follow, for r²SCAN+rVV10. The tetragonal phase's energy over the monoclinic's at 0 K, against the heats of that change in hot HfO2 and ZrO2: 28% too high on 2 values (mark 30%); the change is 98% off. This missed our marks. Whether the dopants with which one lab found a high remanent polarisation (Y, La, Sr, Ba, Nd, Sm and Er) favour polar over monoclinic HfO2, at 6.25%, more than those with a low one (Al, Ga, In, Mg, Co and Ni): 42 of 42 pairs go the right way. This met our marks. The order within either group wasn't tested. Which way HfO2's phases move with more Y, Sr, Ba, Mg or Ce, against experiment: 5 of 6 go the right way. This met our marks. The wrong one is Mg's."], "members": [{"member": "n = 0 (Zr32O64)", "r²SCAN+rVV10": -34.2, "r²SCAN": -50.4, "PBEsol": -52.7, "LDA": -39.5, "HSE06": -62.7, "RPA@r²SCAN": -39.3}, {"member": "n = 1 (Zr30YGdO63)", "r²SCAN+rVV10": -22.4, "r²SCAN": -39.6, "PBEsol": -41.4, "LDA": -26.8, "HSE06": -53.5}, {"member": "n = 2 (Zr28Y2Gd2O62)", "note": "Its own record lists a doubt. Of two searches for the stress-free polar phase, before any neutral vacancy was added, the less distorted cell was kept, which lay 16% of the way to another phase or variant. The other, at 28%, was 18 meV per formula unit lower in r²SCAN+rVV10.", "r²SCAN": -40.7, "PBEsol": -41.2, "LDA": -29.5, "HSE06": -52.0}]}, {"quantity": "the tetragonal (P4₂/nmc) phase's energy over the polar phase's, in meV per formula unit", "methods_and_checks": ["DFT, from structures that the learned potential PET-MAD proposed. Each semilocal functional has its own relaxations, and any other method is a single point on those of r²SCAN+rVV10. The nearest checks against measurements follow, for r²SCAN+rVV10. The tetragonal phase's energy over the monoclinic's at 0 K, against the heats of that change in hot HfO2 and ZrO2: 28% too high on 2 values (mark 30%); the change is 98% off. This missed our marks. Whether the dopants with which one lab found a high remanent polarisation (Y, La, Sr, Ba, Nd, Sm and Er) favour polar over monoclinic HfO2, at 6.25%, more than those with a low one (Al, Ga, In, Mg, Co and Ni): 42 of 42 pairs go the right way. This met our marks. The order within either group wasn't tested. Which way HfO2's phases move with more Y, Sr, Ba, Mg or Ce, against experiment: 5 of 6 go the right way. This met our marks. The wrong one is Mg's."], "members": [{"member": "n = 0 (Zr32O64)", "r²SCAN+rVV10": 26.8, "r²SCAN": 30.4, "PBEsol": 26.0, "LDA": 10.1, "HSE06": 31.7, "RPA@r²SCAN": 24.3}, {"member": "n = 1 (Zr30YGdO63)", "r²SCAN+rVV10": -2.0, "r²SCAN": 4.4, "PBEsol": -2.0, "LDA": -22.2, "HSE06": 4.9}, {"member": "n = 2 (Zr28Y2Gd2O62)", "note": "Its own record lists a doubt. Of two searches for the stress-free polar phase, before any neutral vacancy was added, the less distorted cell was kept, which lay 16% of the way to another phase or variant. The other, at 28%, was 18 meV per formula unit lower in r²SCAN+rVV10.", "r²SCAN": -46.5, "PBEsol": -51.2, "LDA": -74.3, "HSE06": -45.7}]}, {"quantity": "the polar phase's gap, in eV", "methods_and_checks": ["DFT, from structures that the learned potential PET-MAD proposed. Each semilocal functional has its own relaxations, and any other method is a single point on those of r²SCAN+rVV10. The gap counts a defect's level. The nearest checks against measurements follow. The HSE06 gap, against a film of Hf0.5Zr0.5O2: 6% too high on 1 value (mark 10%). This met our marks."], "members": [{"member": "n = 0 (Zr32O64)", "r²SCAN+rVV10": 4.4, "r²SCAN": 4.4, "PBEsol": 3.87, "LDA": 3.9, "HSE06": 5.52, "G₀W₀@r²SCAN": 5.76}, {"member": "n = 1 (Zr30YGdO63)", "r²SCAN+rVV10": 3.71, "r²SCAN": 3.77, "PBEsol": 3.32, "LDA": 3.29, "HSE06": 4.8}, {"member": "n = 2 (Zr28Y2Gd2O62)", "note": "Its own record lists a doubt. Of two searches for the stress-free polar phase, before any neutral vacancy was added, the less distorted cell was kept, which lay 16% of the way to another phase or variant. The other, at 28%, was 18 meV per formula unit lower in r²SCAN+rVV10.", "r²SCAN+rVV10": 3.89, "r²SCAN": 3.95, "PBEsol": 3.47, "LDA": 3.47, "HSE06": 4.99}], "agreement": {"margin": 0.03, "all methods": {"on_each_member's_sign": {"agree": 3, "disagree": 0}, "on_each_pair's_order": {"agree": 3, "disagree": 0}}, "r²SCAN against r²SCAN+rVV10": {"on_each_member's_sign": {"agree": 3, "disagree": 0}, "on_each_pair's_order": {"agree": 3, "disagree": 0}, "mean_difference": 0.04, "mean_absolute_difference_as_percent_of_the_mean_size": 1.0, "mean_absolute_difference_in_changes_between_members_as_percent_of_their_mean_size": 8.7}, "PBEsol against r²SCAN+rVV10": {"on_each_member's_sign": {"agree": 3, "disagree": 0}, "on_each_pair's_order": {"agree": 3, "disagree": 0}, "mean_difference": -0.447, "mean_absolute_difference_as_percent_of_the_mean_size": 11.2, "mean_absolute_difference_in_changes_between_members_as_percent_of_their_mean_size": 20.3}, "LDA against r²SCAN+rVV10": {"on_each_member's_sign": {"agree": 3, "disagree": 0}, "on_each_pair's_order": {"agree": 3, "disagree": 0}, "mean_difference": -0.447, "mean_absolute_difference_as_percent_of_the_mean_size": 11.2, "mean_absolute_difference_in_changes_between_members_as_percent_of_their_mean_size": 11.6}, "HSE06 against r²SCAN+rVV10": {"on_each_member's_sign": {"agree": 3, "disagree": 0}, "on_each_pair's_order": {"agree": 3, "disagree": 0}, "mean_difference": 1.1, "mean_absolute_difference_as_percent_of_the_mean_size": 27.6, "mean_absolute_difference_in_changes_between_members_as_percent_of_their_mean_size": 4.3}}}, {"quantity": "the barrier to uniform reversal by the tetragonal structure, in meV per formula unit", "methods_and_checks": ["DFT, from structures that the learned potential PET-MAD proposed. Each semilocal functional has its own relaxations, and any other method is a single point on those of r²SCAN+rVV10. A barrier is its top over the starting state, so it leaves out the larger climb from any lower structure on the way. Barriers have no measured values. The nearest checks against measurements follow, for r²SCAN+rVV10. The steepest slope of a uniform reversal's energy against its polarisation, on the route where it's least, against the coercive fields along c of (111) HfO2 films with Ce, Y or Zr: 7.7 times as large on 5 values (mark 50%). This missed our marks. Films switch by nuclei and moving walls."], "members": [{"member": "n = 0 (Zr32O64)", "r²SCAN+rVV10": 42.2, "r²SCAN": 40.8, "PBEsol": 41.5, "LDA": 39.0, "HSE06": 41.1, "RPA@r²SCAN": 45.6}, {"member": "n = 1 (Zr30YGdO63)", "r²SCAN+rVV10": 32.8, "r²SCAN": 32.6, "PBEsol": 31.7, "LDA": 27.8, "HSE06": 32.3}, {"member": "n = 2 (Zr28Y2Gd2O62)", "note": "No value, as the reversed state relaxed to a structure nearer to the tetragonal phase."}], "agreement": {"margin": 2.0, "all methods": {"on_each_member's_sign": {"agree": 2, "disagree": 0}, "on_each_pair's_order": {"agree": 1, "disagree": 0}}, "r²SCAN against r²SCAN+rVV10": {"on_each_member's_sign": {"agree": 2, "disagree": 0}, "on_each_pair's_order": {"agree": 1, "disagree": 0}, "mean_difference": -0.8, "mean_absolute_difference_as_percent_of_the_mean_size": 2.1, "mean_absolute_difference_in_changes_between_members_as_percent_of_their_mean_size": 12.8}, "PBEsol against r²SCAN+rVV10": {"on_each_member's_sign": {"agree": 2, "disagree": 0}, "on_each_pair's_order": {"agree": 1, "disagree": 0}, "mean_difference": -0.9, "mean_absolute_difference_as_percent_of_the_mean_size": 2.4, "mean_absolute_difference_in_changes_between_members_as_percent_of_their_mean_size": 4.3}, "LDA against r²SCAN+rVV10": {"on_each_member's_sign": {"agree": 2, "disagree": 0}, "on_each_pair's_order": {"agree": 1, "disagree": 0}, "mean_difference": -4.1, "mean_absolute_difference_as_percent_of_the_mean_size": 10.9, "mean_absolute_difference_in_changes_between_members_as_percent_of_their_mean_size": 19.1}, "HSE06 against r²SCAN+rVV10": {"on_each_member's_sign": {"agree": 2, "disagree": 0}, "on_each_pair's_order": {"agree": 1, "disagree": 0}, "mean_difference": -0.8, "mean_absolute_difference_as_percent_of_the_mean_size": 2.1, "mean_absolute_difference_in_changes_between_members_as_percent_of_their_mean_size": 6.4}}}, {"quantity": "the barrier to uniform reversal across the cation planes, in meV per formula unit", "methods_and_checks": ["DFT, from structures that the learned potential PET-MAD proposed. Each semilocal functional has its own relaxations, and any other method is a single point on those of r²SCAN+rVV10. A barrier is its top over the starting state, so it leaves out the larger climb from any lower structure on the way. Barriers have no measured values. The nearest checks against measurements follow, for r²SCAN+rVV10. The steepest slope of a uniform reversal's energy against its polarisation, on the route where it's least, against the coercive fields along c of (111) HfO2 films with Ce, Y or Zr: 7.7 times as large on 5 values (mark 50%). This missed our marks. Films switch by nuclei and moving walls."], "members": [{"member": "n = 0 (Zr32O64)", "r²SCAN+rVV10": 129.1, "r²SCAN": 142.4, "PBEsol": 134.8, "LDA": 130.7, "HSE06": 163.8, "RPA@r²SCAN": 144.0}, {"member": "n = 1 (Zr30YGdO63)", "r²SCAN+rVV10": 130.6, "r²SCAN": 142.1, "PBEsol": 134.1, "LDA": 132.1, "HSE06": 161.7}, {"member": "n = 2 (Zr28Y2Gd2O62)", "note": "No value, as the reversed state relaxed to a structure nearer to the tetragonal phase."}], "agreement": {"margin": 2.0, "all methods": {"on_each_member's_sign": {"agree": 2, "disagree": 0}, "on_each_pair's_order": {"agree": 0, "disagree": 0, "too_close_to_tell": 1}}, "r²SCAN against r²SCAN+rVV10": {"on_each_member's_sign": {"agree": 2, "disagree": 0}, "on_each_pair's_order": {"agree": 0, "disagree": 0, "too_close_to_tell": 1}, "mean_difference": 12.4, "mean_absolute_difference_as_percent_of_the_mean_size": 9.5, "mean_absolute_difference_in_changes_between_members_as_percent_of_their_mean_size": null}, "PBEsol against r²SCAN+rVV10": {"on_each_member's_sign": {"agree": 2, "disagree": 0}, "on_each_pair's_order": {"agree": 0, "disagree": 0, "too_close_to_tell": 1}, "mean_difference": 4.6, "mean_absolute_difference_as_percent_of_the_mean_size": 3.5, "mean_absolute_difference_in_changes_between_members_as_percent_of_their_mean_size": null}, "LDA against r²SCAN+rVV10": {"on_each_member's_sign": {"agree": 2, "disagree": 0}, "on_each_pair's_order": {"agree": 0, "disagree": 0, "too_close_to_tell": 1}, "mean_difference": 1.55, "mean_absolute_difference_as_percent_of_the_mean_size": 1.2, "mean_absolute_difference_in_changes_between_members_as_percent_of_their_mean_size": null}, "HSE06 against r²SCAN+rVV10": {"on_each_member's_sign": {"agree": 2, "disagree": 0}, "on_each_pair's_order": {"agree": 0, "disagree": 0, "too_close_to_tell": 1}, "mean_difference": 32.9, "mean_absolute_difference_as_percent_of_the_mean_size": 25.3, "mean_absolute_difference_in_changes_between_members_as_percent_of_their_mean_size": null}}}, {"quantity": "the barrier on the lowest free path found, in meV per formula unit", "methods_and_checks": ["DFT, from structures that the learned potential PET-MAD proposed. Each semilocal functional has its own relaxations, and any other method is a single point on those of r²SCAN+rVV10. A barrier is its top over the starting state, so it leaves out the larger climb from any lower structure on the way. On a free path the rows of atoms needn't reverse in step, so its barrier depends on the cell's size. The main method is r²SCAN+rVV10. The other methods have only the saddle that is highest in the main one. Barriers have no measured values. The nearest checks against measurements follow, for r²SCAN+rVV10. The steepest slope of a uniform reversal's energy against its polarisation, on the route where it's least, against the coercive fields along c of (111) HfO2 films with Ce, Y or Zr: 7.7 times as large on 5 values (mark 50%). This missed our marks. Films switch by nuclei and moving walls."], "members": [{"member": "n = 0 (Zr32O64)", "note": "Its rows are in step at its top.", "r²SCAN+rVV10": 42.2, "r²SCAN": 40.8, "PBEsol": 41.6, "LDA": 38.3, "HSE06": 40.9}, {"member": "n = 1 (Zr30YGdO63)", "r²SCAN+rVV10": 28.9, "r²SCAN": 28.5, "PBEsol": 28.4, "LDA": 25.0}, {"member": "n = 2 (Zr28Y2Gd2O62)", "note": "No value, for a reason that its own record gives."}]}, {"quantity": "the polarisation that reverses by the tetragonal structure, in μC/cm²", "methods_and_checks": ["DFT, from structures that the learned potential PET-MAD proposed. Each semilocal functional has its own relaxations, and any other method is a single point on those of r²SCAN+rVV10. The nearest checks against measurements follow, for r²SCAN+rVV10. The polarisation by the tetragonal route, against spontaneous ones inferred from Y-doped HfO2 films: 12% off on 3 values (mark 20%). This met our marks. That polarisation, against √3 times the remanent one of (111) HfO2 films with Ce, Y or Zr: 2.1 times as large on 5 values (mark 20%); the changes are 46% off; 2 of 2 go the right way. This missed our marks. A remanent value counts only the part of a film that is polar and switches."], "members": [{"member": "n = 0 (Zr32O64)", "r²SCAN+rVV10": 53.7, "r²SCAN": 51.7, "PBEsol": 54.5, "LDA": 56.4}, {"member": "n = 1 (Zr30YGdO63)", "r²SCAN+rVV10": 47.8, "r²SCAN": 46.0, "PBEsol": 48.6, "LDA": 50.0}, {"member": "n = 2 (Zr28Y2Gd2O62)", "note": "No value, as the reversed state relaxed to a structure nearer to the tetragonal phase."}], "agreement": {"margin": 0.3, "all methods": {"on_each_member's_sign": {"agree": 2, "disagree": 0}, "on_each_pair's_order": {"agree": 1, "disagree": 0}}, "r²SCAN against r²SCAN+rVV10": {"on_each_member's_sign": {"agree": 2, "disagree": 0}, "on_each_pair's_order": {"agree": 1, "disagree": 0}, "mean_difference": -1.9, "mean_absolute_difference_as_percent_of_the_mean_size": 3.7, "mean_absolute_difference_in_changes_between_members_as_percent_of_their_mean_size": 3.4}, "PBEsol against r²SCAN+rVV10": {"on_each_member's_sign": {"agree": 2, "disagree": 0}, "on_each_pair's_order": {"agree": 1, "disagree": 0}, "mean_difference": 0.8, "mean_absolute_difference_as_percent_of_the_mean_size": 1.6, "mean_absolute_difference_in_changes_between_members_as_percent_of_their_mean_size": 0.0}, "LDA against r²SCAN+rVV10": {"on_each_member's_sign": {"agree": 2, "disagree": 0}, "on_each_pair's_order": {"agree": 1, "disagree": 0}, "mean_difference": 2.45, "mean_absolute_difference_as_percent_of_the_mean_size": 4.8, "mean_absolute_difference_in_changes_between_members_as_percent_of_their_mean_size": 8.5}}}, {"quantity": "the polarisation that reverses across the cation planes, in μC/cm²", "methods_and_checks": ["DFT, from structures that the learned potential PET-MAD proposed. Each semilocal functional has its own relaxations, and any other method is a single point on those of r²SCAN+rVV10. The nearest checks against measurements follow, for r²SCAN+rVV10. The polarisation by the tetragonal route, against spontaneous ones inferred from Y-doped HfO2 films: 12% off on 3 values (mark 20%). This met our marks. That polarisation, against √3 times the remanent one of (111) HfO2 films with Ce, Y or Zr: 2.1 times as large on 5 values (mark 20%); the changes are 46% off; 2 of 2 go the right way. This missed our marks. A remanent value counts only the part of a film that is polar and switches."], "members": [{"member": "n = 0 (Zr32O64)", "r²SCAN+rVV10": 66.5, "r²SCAN": 67.8, "PBEsol": 66.2, "LDA": 66.1}, {"member": "n = 1 (Zr30YGdO63)", "r²SCAN+rVV10": 66.4, "r²SCAN": 67.7, "PBEsol": 66.3, "LDA": 66.6}, {"member": "n = 2 (Zr28Y2Gd2O62)", "note": "No value, as the reversed state relaxed to a structure nearer to the tetragonal phase."}], "agreement": {"margin": 0.3, "all methods": {"on_each_member's_sign": {"agree": 2, "disagree": 0}, "on_each_pair's_order": {"agree": 0, "disagree": 0, "too_close_to_tell": 1}}, "r²SCAN against r²SCAN+rVV10": {"on_each_member's_sign": {"agree": 2, "disagree": 0}, "on_each_pair's_order": {"agree": 0, "disagree": 0, "too_close_to_tell": 1}, "mean_difference": 1.3, "mean_absolute_difference_as_percent_of_the_mean_size": 2.0, "mean_absolute_difference_in_changes_between_members_as_percent_of_their_mean_size": null}, "PBEsol against r²SCAN+rVV10": {"on_each_member's_sign": {"agree": 2, "disagree": 0}, "on_each_pair's_order": {"agree": 0, "disagree": 0, "too_close_to_tell": 1}, "mean_difference": -0.2, "mean_absolute_difference_as_percent_of_the_mean_size": 0.3, "mean_absolute_difference_in_changes_between_members_as_percent_of_their_mean_size": null}, "LDA against r²SCAN+rVV10": {"on_each_member's_sign": {"agree": 2, "disagree": 0}, "on_each_pair's_order": {"agree": 0, "disagree": 0, "too_close_to_tell": 1}, "mean_difference": -0.1, "mean_absolute_difference_as_percent_of_the_mean_size": 0.5, "mean_absolute_difference_in_changes_between_members_as_percent_of_their_mean_size": null}}}]}